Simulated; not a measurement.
{"material": "Y₅Ge₃ on InAlAs₂(001)", "family": "metallic compounds on III–V and II–VI semiconductors", "design": {"semiconductor": "InAlAs2", "face": "(001)", "contact": "Y5Ge3"}, "name": "Y₅Ge₃ on InAlAs₂(001)", "semiconductor": "InAlAs2", "semiconductor_face": "(001)", "contact": "Y5Ge3", "contact_structure": "Mn₅Si₃ type", "contact_space_group": "P6_3/mcm", "spin": "none, so any magnetic order is left out", "terminating_element": null, "segregated_element": null, "method": "Periodic cells of alternating semiconductor and contact, each with two interfaces and its own orientation of the contact, which takes the strain. The learned potential PET-MAD chose each cell's endings and arrangement. Our DFT code then relaxed all but the semiconductor's middle in r²SCAN (PAW, 480 eV). A barrier joins r²SCAN's Fermi level to the bulk's HSE06 band edges through the electrostatic potential in that middle, with spin–orbit coupling in the valence edge. It and the interface energy are means of the cell's two interfaces. The interface energy is against the bulk semiconductor and the strained contact, whose strain energy is the learned potential's, at the chemical potentials given, which are in the middle of any range that is left free, and against the pure element for any added atoms. That with no reservoir has each cell at the potentials that favour it least, of those that the two crystals allow with the difference between the two mixed elements held as given. A relaxation has settled once its forces are under 0.12 eV/Å and the next step promises under 0.03 eV, or once they are under 0.35 eV/Å and two steps have gained under 0.03 eV.", "check_against_measurements": {"summary": "This method failed its comparison with measurements on such contacts. Against 47 published barriers of cleanly laid contacts on III–V crystals, nearly all pure metals and two on an antimony-covered face, it was 0.30 eV off (root mean square), and 0.19 eV too low on average. The difference between two contacts on one crystal was 0.22 eV off, which is worse than the 0.17 eV of predicting none, though the difference between two semiconductors under one metal did beat that. These compounds, the ordered alloys and interface energies are unchecked. So these values are this method's, and aren't known to be a real contact's.", "properties": {}}, "notes": ["arsenic's chemical potential is against its layers as r²SCAN relaxed them, which lie much further apart than in grey arsenic", "every interface is clean and at 0 K; the search lets the outer 3 to 4 Å of each crystal mix, which for a reactive metal can take up most or all of the contact, as that may be only 11 Å thick", "the search is short and can miss the lowest arrangement, and the barriers have no image lowering or band bending", "the k-mesh is shifted to leave out the zone's centre, so states at a band's very edge aren't sampled; a negative barrier means that the Fermi level lies in the band, and its size is rough", "VASP supplied the band edges' small steps from the k-mesh to the true extrema, and the spin–orbit shift", "the two mixed elements' chemical potentials differ as the energies of formation of InAs and AlAs do, or as nearly as the contact allows", "InAlAs₂ is an ordered crystal, which stands for the alloy with equal parts"], "caution": "Some of these results are doubtful; see the notes after them.", "electron_barrier_eV": 0.23, "hole_barrier_eV": 1.13, "hse06_band_gap_eV": 1.36, "interface_energy_J_per_m2": -0.55, "interface_energy_with_no_reservoir_J_per_m2": 0.29, "values_are": "means over the cells", "cells_without_a_result": 0, "barrier_standard_error_eV": 0.14, "barrier_standard_error_is": "from the 0.14 eV by which such a contact's cells usually scatter", "chemical_potentials_against_the_elements_eV": {"In": -0.37, "Al": -0.85, "As": -0.37, "Y": -0.76, "Ge": -1.27}, "cells": [{"contact_face": "(10-10)", "contact_strains_percent": [-2.2, -3.2], "area_angstrom2": 103.6, "formula": "Al24As56Ge16In24Y37", "electron_barrier_eV": 0.23, "hole_barrier_eV": 1.13, "interface_energy_J_per_m2": -0.55, "k_mesh": [4, 2, 1], "largest_force_eV_per_angstrom": 0.095, "relaxation_settled": true, "thickest_mixed_layer_angstrom": 4.0, "contact_atoms": 53, "contact_atoms_over_3.6_angstrom_from_the_semiconductors": 25, "structure_from_the_learned_potential": {"lattice_angstrom": [[8.311, 0.0, 0.0], [0.0, 12.467, 0.0], [3.822, -1.255, 38.229]], "species": ["Ge", "Ge", "Ge", "Y", "Ge", "Y", "Y", "Y", "As", "As", "As", "As", "Y", "As", "Y", "Y", "As", "Y", "As", "In", "In", "In", "In", "Y", "As", "In", "As", "As", "As", "As", "As", "In", "Al", "Al", "Al", "Al", "Al", "Al", "As", "As", "As", "As", "As", "As", "In", "In", "In", "In", "In", "In", "As", "As", "As", "As", "As", "As", "Al", "Al", "Al", "Al", "Al", "Al", "As", "As", "As", "As", "As", "As", "In", "In", "In", "In", "In", "In", "As", "As", "As", "As", "As", "As", "Al", "Al", "Al", "Al", "Al", "Al", "As", "As", "As", "As", "As", "As", "In", "In", "In", "In", "In", "In", "As", "As", "As", "As", "As", "As", "Al", "Al", "Al", "Al", "Al", "Al", "Y", "Y", "As", "As", "As", "As", "As", "Y", "As", "Y", "Y", "As", "Y", "Y", "Y", "Y", "Y", "Ge", "Y", "Ge", "Ge", "Ge", "Y", "Y", "Y", "Y", "Y", "Y", "Y", "Y", "Y", "Ge", "Ge", "Ge", "Ge", "Ge", "Ge", "Ge", "Ge", "Y", "Y", "Y", "Y", "Y", "Y", "Y", "Y"], "cartesian_positions_angstrom": [[0.803, 5.844, -14.889], [2.735, 2.461, -14.948], [1.081, 11.658, -15.145], [8.109, 8.711, -14.642], [2.525, 9.449, -14.989], [3.805, 12.109, -14.552], [8.332, 2.759, -14.198], [3.541, 5.524, -14.345], [5.916, 4.073, -14.088], [5.616, 7.409, -13.928], [6.098, 10.658, -14.004], [6.739, 1.059, -12.374], [7.465, 5.892, -12.362], [0.877, 8.434, -11.938], [4.208, 2.544, -12.476], [0.34, 11.453, -12.477], [1.793, 4.208, -12.033], [3.887, 9.17, -12.402], [3.049, 12.237, -11.675], [6.708, 3.037, -10.457], [1.765, 6.285, -10.262], [6.685, 9.092, -11.039], [2.129, 2.156, -10.097], [5.619, 12.141, -10.187], [4.012, 7.5, -9.86], [5.508, 5.44, -9.291], [7.939, 10.583, -8.741], [4.42, 1.944, -8.734], [4.204, 10.518, -8.426], [8.042, 6.255, -8.59], [8.347, 2.151, -8.565], [2.016, 10.391, -9.8], [-0.107, 0.058, -7.225], [8.489, 4.229, -7.185], [8.142, 8.397, -7.308], [4.049, 0.071, -7.134], [4.457, 4.001, -7.302], [4.036, 8.357, -7.415], [6.164, 0.02, -5.868], [6.417, 4.118, -5.839], [6.087, 8.284, -5.962], [1.961, 0.026, -5.89], [2.308, 4.171, -5.964], [1.977, 8.311, -6.001], [6.233, 10.389, -4.298], [6.233, 2.078, -4.298], [6.233, 6.233, -4.298], [2.078, 10.389, -4.298], [2.078, 2.078, -4.298], [2.078, 6.233, -4.298], [0.0, 10.389, -2.695], [0.0, 2.078, -2.695], [0.0, 6.233, -2.695], [4.156, 10.389, -2.695], [4.156, 2.078, -2.695], [4.156, 6.233, -2.695], [0.0, 0.0, -1.348], [8.311, 4.156, -1.348], [8.311, 8.311, -1.348], [4.156, 0.0, -1.348], [4.156, 4.156, -1.348], [4.156, 8.311, -1.348], [6.233, 0.0, 0.0], [6.233, 4.156, 0.0], [6.233, 8.311, 0.0], [2.078, 0.0, 0.0], [2.078, 4.156, 0.0], [2.078, 8.311, 0.0], [6.233, 10.389, 1.603], [6.233, 2.078, 1.603], [6.233, 6.233, 1.603], [2.078, 10.389, 1.603], [2.078, 2.078, 1.603], [2.078, 6.233, 1.603], [0.0, 10.389, 3.206], [0.0, 2.078, 3.206], [0.0, 6.233, 3.206], [4.156, 10.389, 3.206], [4.156, 2.078, 3.206], [4.156, 6.233, 3.206], [0.0, 0.0, 4.554], [8.311, 4.156, 4.554], [8.311, 8.311, 4.554], [4.156, 0.0, 4.554], [4.156, 4.156, 4.554], [4.156, 8.311, 4.554], [6.221, -0.044, 5.961], [6.24, 4.08, 5.841], [6.23, 8.286, 5.948], [2.066, -0.023, 5.952], [2.068, 4.222, 5.923], [2.097, 8.378, 5.887], [6.403, 6.11, 7.425], [2.038, 2.11, 7.459], [6.058, 2.07, 7.495], [2.219, 6.348, 7.491], [2.049, 10.378, 7.589], [6.244, 10.35, 7.595], [4.329, 5.979, 9.003], [0.118, 6.427, 9.053], [8.211, 2.124, 9.092], [4.002, 2.028, 9.25], [4.125, 10.345, 9.298], [-0.001, 10.319, 9.343], [0.675, 4.318, 10.152], [4.862, 8.05, 10.214], [3.257, 4.269, 10.54], [8.064, 0.045, 10.555], [7.432, 8.181, 10.585], [4.283, 12.422, 10.845], [6.107, 2.49, 11.118], [2.194, 9.845, 11.585], [3.235, 7.297, 11.825], [1.78, 0.12, 12.04], [7.672, 4.718, 12.123], [8.094, 8.545, 12.981], [3.778, 3.811, 13.039], [1.122, 2.627, 13.269], [4.58, 10.635, 13.398], [1.412, 6.212, 13.442], [7.431, 11.255, 13.498], [6.828, 1.544, 13.716], [4.102, 0.942, 13.798], [5.05, 7.941, 13.772], [6.376, 4.27, 14.43], [3.181, 10.572, 15.883], [7.948, 7.867, 15.9], [2.528, 7.51, 15.92], [3.349, 4.383, 15.972], [0.47, 4.462, 16.01], [2.448, 1.414, 16.11], [0.367, 10.829, 16.16], [7.879, 1.341, 16.219], [4.648, 7.467, 17.694], [4.606, 1.409, 17.871], [6.579, 10.71, 17.862], [6.657, 4.492, 17.936], [1.456, 12.292, 18.667], [1.45, 6.033, 18.589], [1.455, 9.152, 18.617], [1.52, 2.944, 18.729], [7.259, 7.571, 18.81], [7.229, 1.428, 19.01], [3.943, 10.744, 18.776], [3.991, 4.506, 18.919], [8.178, 10.732, 20.643], [8.074, 4.485, 20.697], [3.027, 7.584, 20.618], [3.095, 1.318, 20.729], [5.604, 9.142, 20.661], [5.524, 2.932, 21.074], [5.612, 12.271, 20.934], [5.599, 6.064, 21.012], [0.44, 7.677, 21.873], [0.489, 1.448, 21.777], [2.472, 10.636, 21.748], [2.298, 4.536, 21.925]]}, "structure_relaxed_in_r2scan": {"lattice_angstrom": [[8.311, 0.0, 0.0], [0.0, 12.467, 0.0], [3.913, -1.167, 38.229]], "species": ["Ge", "Ge", "Ge", "Y", "Ge", "Y", "Y", "Y", "As", "As", "As", "As", "Y", "As", "Y", "Y", "As", "Y", "As", "In", "In", "In", "In", "Y", "As", "In", "As", "As", "As", "As", "As", "In", "Al", "Al", "Al", "Al", "Al", "Al", "As", "As", "As", "As", "As", "As", "In", "In", "In", "In", "In", "In", "As", "As", "As", "As", "As", "As", "Al", "Al", "Al", "Al", "Al", "Al", "As", "As", "As", "As", "As", "As", "In", "In", "In", "In", "In", "In", "As", "As", "As", "As", "As", "As", "Al", "Al", "Al", "Al", "Al", "Al", "As", "As", "As", "As", "As", "As", "In", "In", "In", "In", "In", "In", "As", "As", "As", "As", "As", "As", "Al", "Al", "Al", "Al", "Al", "Al", "Y", "Y", "As", "As", "As", "As", "As", "Y", "As", "Y", "Y", "As", "Y", "Y", "Y", "Y", "Y", "Ge", "Y", "Ge", "Ge", "Ge", "Y", "Y", "Y", "Y", "Y", "Y", "Y", "Y", "Y", "Ge", "Ge", "Ge", "Ge", "Ge", "Ge", "Ge", "Ge", "Y", "Y", "Y", "Y", "Y", "Y", "Y", "Y"], "cartesian_positions_angstrom": [[0.743, 5.76, -14.974], [2.655, 2.438, -14.998], [0.937, 11.569, -15.156], [7.974, 8.662, -14.674], [2.404, 9.348, -15.036], [3.642, 12.045, -14.638], [8.257, 2.629, -14.283], [3.476, 5.432, -14.422], [5.862, 3.98, -14.153], [5.509, 7.322, -13.95], [5.978, 10.652, -14.052], [6.861, 1.061, -12.222], [7.487, 5.779, -12.504], [0.621, 8.277, -12.001], [4.232, 2.456, -12.547], [0.338, 11.295, -12.37], [1.776, 4.144, -12.049], [3.78, 9.154, -12.468], [3.026, 12.33, -11.76], [6.672, 3.02, -10.364], [1.736, 6.261, -10.346], [6.569, 9.06, -11.014], [2.1, 2.105, -10.152], [5.539, 12.11, -10.182], [3.944, 7.547, -9.839], [5.519, 5.505, -9.28], [8.037, 10.572, -8.801], [4.393, 1.982, -8.733], [4.29, 10.548, -8.315], [8.07, 6.257, -8.585], [8.374, 2.164, -8.529], [2.204, 10.254, -9.877], [-0.052, 0.025, -7.272], [8.491, 4.244, -7.177], [8.166, 8.424, -7.348], [4.115, 0.111, -7.096], [4.435, 4.045, -7.309], [4.026, 8.382, -7.383], [6.238, 0.03, -5.848], [6.402, 4.124, -5.831], [6.11, 8.289, -5.954], [1.997, 0.031, -5.878], [2.308, 4.18, -5.941], [1.968, 8.31, -5.974], [6.233, 10.389, -4.298], [6.233, 2.078, -4.298], [6.233, 6.233, -4.298], [2.078, 10.389, -4.298], [2.078, 2.078, -4.298], [2.078, 6.233, -4.298], [0.0, 10.389, -2.695], [0.0, 2.078, -2.695], [0.0, 6.233, -2.695], [4.156, 10.389, -2.695], [4.156, 2.078, -2.695], [4.156, 6.233, -2.695], [0.0, 0.0, -1.348], [8.311, 4.156, -1.348], [8.311, 8.311, -1.348], [4.156, 0.0, -1.348], [4.156, 4.156, -1.348], [4.156, 8.311, -1.348], [6.233, 0.0, 0.0], [6.233, 4.156, 0.0], [6.233, 8.311, 0.0], [2.078, 0.0, 0.0], [2.078, 4.156, 0.0], [2.078, 8.311, 0.0], [6.233, 10.389, 1.603], [6.233, 2.078, 1.603], [6.233, 6.233, 1.603], [2.078, 10.389, 1.603], [2.078, 2.078, 1.603], [2.078, 6.233, 1.603], [0.0, 10.389, 3.206], [0.0, 2.078, 3.206], [0.0, 6.233, 3.206], [4.156, 10.389, 3.206], [4.156, 2.078, 3.206], [4.156, 6.233, 3.206], [0.0, 0.0, 4.554], [8.311, 4.156, 4.554], [8.311, 8.311, 4.554], [4.156, 0.0, 4.554], [4.156, 4.156, 4.554], [4.156, 8.311, 4.554], [6.218, -0.021, 5.956], [6.242, 4.078, 5.834], [6.228, 8.31, 5.948], [2.072, -0.046, 5.935], [2.07, 4.208, 5.912], [2.099, 8.391, 5.879], [6.374, 6.115, 7.418], [2.048, 2.08, 7.446], [6.075, 2.092, 7.528], [2.201, 6.35, 7.478], [2.078, 10.371, 7.626], [6.233, 10.382, 7.612], [4.303, 6.008, 8.989], [0.096, 6.393, 9.03], [8.245, 2.084, 9.066], [3.998, 1.999, 9.221], [4.138, 10.389, 9.335], [0.004, 10.32, 9.31], [0.706, 4.27, 10.11], [4.833, 8.084, 10.217], [3.292, 4.201, 10.478], [8.071, 0.028, 10.586], [7.422, 8.196, 10.535], [4.295, 12.382, 11.015], [6.1, 2.4, 11.117], [2.155, 9.822, 11.65], [3.248, 7.284, 11.854], [1.783, 0.107, 12.056], [7.72, 4.63, 12.098], [8.033, 8.493, 12.955], [3.813, 3.784, 12.992], [1.159, 2.599, 13.328], [4.522, 10.638, 13.307], [1.414, 6.191, 13.456], [7.358, 11.228, 13.512], [6.879, 1.51, 13.669], [4.165, 0.985, 13.93], [4.974, 7.941, 13.875], [6.411, 4.251, 14.413], [3.308, 10.539, 15.89], [7.878, 7.939, 15.871], [2.458, 7.513, 15.941], [3.415, 4.4, 15.967], [0.529, 4.412, 15.997], [2.317, 1.489, 16.115], [0.452, 10.832, 16.162], [7.716, 1.35, 16.219], [4.601, 7.493, 17.688], [4.556, 1.47, 17.838], [6.55, 10.76, 17.751], [6.662, 4.512, 17.896], [1.458, 12.318, 18.6], [1.419, 6.046, 18.539], [1.424, 9.177, 18.589], [1.503, 2.966, 18.697], [7.247, 7.582, 18.791], [7.212, 1.436, 19.01], [3.914, 10.752, 18.805], [3.976, 4.53, 18.888], [8.148, 10.75, 20.575], [8.072, 4.517, 20.67], [3.008, 7.599, 20.568], [3.092, 1.346, 20.709], [5.598, 9.174, 20.606], [5.528, 2.948, 21.027], [5.576, 12.271, 20.896], [5.6, 6.103, 20.968], [0.442, 7.699, 21.862], [0.483, 1.481, 21.707], [2.428, 10.623, 21.691], [2.308, 4.559, 21.887]]}}], "notes_on_the_results": {"notes": ["in cell 1 the two interfaces together are rich in the semiconductor's anions, as the search could choose among a face's endings and add atoms; a real contact with fewer to draw on could have another barrier", "in its cell the two crystals have mixed, so the interface isn't abrupt: the barrier there is that of the mixed layer found, and not of the contact's own crystal and face, and the interface energy includes the heat of that reaction, as far as this thin cell and short search let it go", "the search could add or remove atoms at the chemical potentials given, as if from a reservoir, and the interface energy includes what that gained; had the two crystals been their only source, with pure elements left over or the alloy's proportions shifted, the same cells would give 0.29 J/m², or less if those elements reacted in turn", "along (001) this ordered alloy is a stack of pure planes, and the search tried only three of each face's four endings, so which parent compound's layer meets the contact, and a surplus of up to a plane, may come from that limit or from only a slight preference"]}, "run_times": ["structure search with the learned potential PET-MAD (157 atoms): 1,100 s on 16 vCPUs (AMD EPYC).", "r²SCAN relaxation in our DFT code (157 atoms): 298 s on 16 vCPUs (AMD EPYC).", "r²SCAN single point in our DFT code (157 atoms): 213 s on 60 vCPUs (AMD EPYC)."]}